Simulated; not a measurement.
{"formula": "Cr2CoPd9", "space_group": "P4/mmm", "property": "relaxed structure and formation energy", "method": {"name": "r²SCAN", "program": "dft", "known_error": "On magnetic metals in our tests, it missed measured formation enthalpies by 0.08 eV per atom and volumes by 2% on average. Its competing phases and elements may have used any of our builds. Put on one zero, their energies agreed within 0.13 meV per atom in nine of ten, but about one magnetic run in fifty ended in another state."}, "notes": ["A learned potential took the relaxation's first steps, and DFT finished it. No distortion of lower symmetry was looked for, except any that an order of spins or orbitals brings, so the crystal may be unstable against one.", "The hull is built from a list of measured and predicted phases of these elements, in the same method. Most of those were relaxed by a learned potential and then loosely by DFT, which in a few left the potential's cell as it was.", "In our tests the cohesive energies of 22 transition metals missed by 0.4 eV per atom on average, and a compound carries its elements' errors in proportion.", "The states at the Fermi level are averaged over about 0.1 eV.", "A label such as Pd1 counts that element's sites, in the structure's order.", "Our list of phases has no other structure of this formula, so none was compared.", "r²SCAN puts the magnetic metals Cr, Fe and Co too low in energy beside many of their compounds, so one that has been made can seem unstable, most of all where that element is among its competing phases. In our tests, the formation energies of CoSb, Co₂P, Zr₂Co, HfCo₂, FeGe, FeSi and Cr₃Si lay about 0.1 to 0.2 eV per atom above measured ones, but those of Pt's alloys with Cr or Fe (CrPt₃, FePt, FePt₃ and Fe₃Pt) lay about as far below.", "r²SCAN can give a metal moments that are too large, or that the real one lacks, and can choose the wrong order."], "values": {"formation_energy_eV_per_atom": -0.099, "energy_above_hull_meV_per_atom": 16, "cohesive_energy_eV_per_atom": 4.15, "band_gap_eV": 0.0, "states_at_fermi_level_per_eV_per_atom": 1.23, "unenhanced_sommerfeld_coefficient_mJ_per_K2_per_mol_of_atoms": 2.89, "density_g_per_cm3": 10.63, "volume_Å3_per_atom": 14.59, "magnetic_order": "antiferromagnetic", "kind_of_order_is_decided_in_this_method": true, "net_moment_μB_per_formula_unit": 0.0, "dimensions_of_bonding": 3, "is_polar": false, "nearest_neighbours_Å": {"Co–Pd": 2.73, "Cr–Pd": 2.73, "Pd–Pd": 2.73}, "neighbours": {"Cr": "12 Pd (4 at 2.73, 4 at 2.75 and 4 at 2.76 Å) [cuboctahedron]", "Co": "12 Pd at 2.73 Å [cuboctahedron]", "Pd1": "8 Pd at 2.73 Å and 4 Co at 2.73 Å [cuboctahedron]", "Pd2": "8 Pd (4 at 2.73 and 4 at 2.76 Å) and 4 Cr at 2.75 Å [cuboctahedron]", "Pd3": "4 Cr at 2.73 Å and 8 Pd (4 at 2.75 and 4 at 2.76 Å) [cuboctahedron]", "Pd4": "2 Co at 2.73 Å, 8 Pd (6 at 2.73 and 2 at 2.75 Å) and 2 Cr at 2.76 Å [cuboctahedron]"}, "shortest_distances_of_other_pairs_Å": {"Cr–Cr": 3.87, "Co–Co": 3.87, "Cr–Co": 3.89}, "lowest_mixture_of_other_formulas": [{"formula": "CrPd3", "space_group": "Pm-3m", "share_of_atoms": 0.667, "formation_energy_eV_per_atom": -0.161, "structure_is_from": "the Materials Project"}, {"formula": "CoPd2", "space_group": "I4/mmm", "share_of_atoms": 0.208, "formation_energy_eV_per_atom": -0.025, "structure_is_from": "Alexandria"}, {"formula": "CoPd8", "space_group": "I4/mmm", "share_of_atoms": 0.125, "formation_energy_eV_per_atom": -0.021, "structure_is_from": "OQMD"}], "energy_above_that_mixture_meV_per_atom": 16}, "structure": {"cell": {"a": 3.867, "c": 11.703}, "sites": [["Cr", "2g", 0, 0, 0.3326], ["Co", "1a", 0, 0, 0], ["Pd", "1c", 0.5, 0.5, 0], ["Pd", "2e", 0, 0.5, 0.5], ["Pd", "2h", 0.5, 0.5, 0.3318], ["Pd", "4i", 0, 0.5, 0.1642]], "relaxed_in": "r²SCAN", "before_relaxation": {"source": "a calculated one from the Alexandria database", "space_group": "P4/mmm", "cell": {"a": 3.89, "c": 11.727}, "sites": [["Cr", "2g", 0, 0, 0.3345], ["Co", "1a", 0, 0, 0], ["Pd", "1c", 0.5, 0.5, 0], ["Pd", "2e", 0, 0.5, 0.5], ["Pd", "2h", 0.5, 0.5, 0.3319], ["Pd", "4i", 0, 0.5, 0.1639]]}}, "notes_on_the_results": {"notes": ["The formation energy is relative to antiferromagnetic bcc Cr, ferromagnetic fcc Co (lower in r²SCAN than its usual form) and fcc Pd (ferromagnetic in r²SCAN, unlike the real metal; the moments lower that metal by about 10 meV per Pd atom)."]}, "run_times": {"relaxation_and_ground_state": ["The learned potential PET-OMat, first guess at the structure, which DFT may not use (12 atoms): 8 s on 4 vCPUs (AMD EPYC).", "r²SCAN single point, 4 runs (12 atoms, spin-polarised): from 12 s (50 k-points) to 30 s (256 k-points, light settings) on 4 vCPUs (AMD EPYC), summing to 83 s.", "r²SCAN single point, 12 runs (spin-polarised): from 16 s (24 atoms, 128 k-points, light settings) to 35 s (24 atoms, 243 k-points) on 16 vCPUs (AMD EPYC), summing to 5.0 min.", "r²SCAN relaxation, 4 runs (spin-polarised): from 23 s (12 atoms, 486 k-points, 4 steps) to 47 s (24 atoms, 243 k-points, 4 steps) on 16 vCPUs (AMD EPYC), summing to 2.4 min.", "r²SCAN single point with band energies (24 atoms, 243 k-points, bands at 65 k-points, spin-polarised): 68 s on 16 vCPUs (AMD EPYC).", "Together these used 2.4 vCPU-hours."]}}